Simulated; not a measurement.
{"formula": "Tl2RuF6", "space_group": "C2/m", "property": "relaxed structure and formation energy", "method": {"name": "r²SCAN", "program": "our DFT code", "known_error": "On oxides and halides in our tests, it missed measured formation enthalpies by 0.07 eV per atom and volumes by 1% on average. Its competing phases and elements may have used any of our builds. Put on one zero, their energies agreed within 0.13 meV per atom in nine of ten, but about one magnetic run in fifty ended in another state."}, "notes": ["A learned potential took the relaxation's first steps, and DFT finished it. No distortion of lower symmetry was looked for, except any that an order of spins or orbitals brings, so the crystal may be unstable against one.", "The values with spin–orbit coupling rest on a further run, with no atom moved and the spins started along c. All the others leave it out. In our tests on six compounds, our DFT code and VASP differed by 0.01 eV per atom on average in the coupling's effect on the formation energy.", "The hull is built from a list of measured and predicted phases of these elements, in the same method. Most of those were relaxed by a learned potential and then loosely by DFT, which in a few left the potential's cell as it was.", "In our tests the cohesive energies of 22 transition metals missed by 0.4 eV per atom on average, and a compound carries its elements' errors in proportion.", "Without spin–orbit coupling, which lowers free atoms of Tl, Pb, Bi and Po, the cohesive energy is too high.", "A label such as F1 counts that element's sites, in the structure's order.", "The formation energy is relative to hcp Tl, hcp Ru and F₂ molecules.", "Its gap is called direct or indirect in the zone of the magnetic cell, which is twice as large as the crystal's primitive cell and folds its bands.", "The magnetic orders were compared without spin–orbit coupling, which is strong on Ru, and can change which is lowest.", "r²SCAN can choose the wrong magnetic order, or give one to a crystal that really has none."], "caution": "Some of these results are doubtful; see the notes after them.", "structure": {"cell": {"a": 10.15, "b": 6.055, "c": 4.767, "beta": 90.2}, "sites": [["Tl", "4i", 0.3384, 0, 0.2959], ["Ru", "2a", 0, 0, 0], ["F", "4i", 0.1481, 0, 0.7616], ["F", "8j", 0.0858, 0.2354, 0.2132]], "relaxed_in": "r²SCAN", "before_relaxation": {"source": "a calculated one, made by putting other elements into a structure from the Materials Project or the Crystallography Open Database and relaxing it with the learned potential PET-OMat", "space_group": "P-3m1", "cell": {"a": 6.047, "c": 4.987}, "sites": [["Tl", "2d", "1/3", "2/3", 0.2889], ["Ru", "1a", 0, 0, 0], ["F", "6i", 0.155, 0.845, 0.7833]]}}, "values": {"formation_energy_eV_per_atom": -2.069, "energy_above_hull_meV_per_atom": 0, "cohesive_energy_eV_per_atom": 3.82, "band_gap_eV": 0.66, "gap_is_direct": false, "least_direct_gap_eV": 0.72, "density_g_per_cm3": 7.07, "volume_Å3_per_atom": 16.28, "magnetic_order": "antiferromagnetic", "kind_of_order_is_decided_in_this_method": false, "net_moment_μB_per_formula_unit": 0.0, "formation_energy_with_spin_orbit_eV_per_atom": -2.024, "band_gap_with_spin_orbit_eV": 0.64, "dimensions_of_bonding": 3, "is_polar": false, "nearest_neighbours_Å": {"Ru–F": 1.89, "Tl–F": 2.94}, "neighbours": {"Tl": "12 F at 2.94 to 3.19 Å [TlF₁₂ anticuboctahedron]", "Ru": "6 F (2 at 1.89 and 4 at 1.95 Å) [RuF₆ octahedron, angles 86 to 94°]", "F1": "1 Ru at 1.89 Å and 4 Tl (1 at 2.95, 2 at 3.04 and 1 at 3.19 Å)", "F2": "1 Ru at 1.95 Å and 4 Tl (1 at 2.94, 1 at 2.96 and 2 at 3.01 Å)"}, "shortest_distances_of_other_pairs_Å": {"Tl–Ru": 3.71, "Tl–Tl": 3.81}, "lowest_mixture_of_other_formulas": [{"formula": "TlRuF6", "space_group": "R-3", "share_of_atoms": 0.711, "formation_energy_eV_per_atom": -2.085, "structure_is_from": "our own calculations"}, {"formula": "TlF", "space_group": "Pbcm", "share_of_atoms": 0.267, "formation_energy_eV_per_atom": -1.882, "structure_is_from": "the Materials Project"}, {"formula": "Ru", "share_of_atoms": 0.022}], "energy_above_that_mixture_meV_per_atom": -84}, "notes_on_the_results": {"notes": ["The crystal's relaxation began in space group P-3m1 with 9 atoms in the primitive cell, and didn't keep that symmetry.", "Through its 12 F, Tl shares faces with 8 Tl and 3 Ru, and corners with 6 Tl and 3 Ru. Through its 6 F, Ru shares faces with 6 Tl, and corners with 6 Tl.", "Another structure of this formula, one from OQMD in space group P-3m1, is level with the crystal, and has nearly the same volume.", "The magnetic order is undecided, since the lowest states are too close to rank with confidence.", "The starting structure's symmetry leaves electrons in a partly filled degenerate level, so strains that split it were tried too, and led to this state.", "Without a U, the gap in r²SCAN of a compound with moments on an open d shell can be several times too narrow."]}, "run_times": {"relaxation_and_ground_state": ["Our DFT code, r²SCAN single point, 6 runs (9 atoms, spin-polarised): from 15 s (150 k-points, light settings) to 47 s (384 k-points, light settings) on 4 vCPUs (Intel Xeon), summing to 2.5 min.", "Our DFT code, r²SCAN single point (18 atoms, 144 k-points, spin-polarised, light settings): 12 s on 16 vCPUs (Intel Xeon).", "Our DFT code, r²SCAN relaxation, 2 runs (9 atoms, spin-polarised): 37 s (825 k-points, 2 steps) and 82 s (384 k-points, 11 steps) on 16 vCPUs (Intel Xeon).", "Our DFT code, r²SCAN single point, 7 runs (9 atoms, light settings): from 9 s (243 k-points) to 34 s (192 k-points, spin-polarised) on 4 vCPUs (Intel Xeon), summing to 2.4 min.", "Our DFT code, r²SCAN single point, 9 runs (spin-polarised): from 10 s (18 atoms, 144 k-points, light settings) to 81 s (36 atoms, 96 k-points, light settings) on 16 vCPUs (Intel Xeon), summing to 3.8 min.", "Our DFT code, r²SCAN relaxation, 3 runs (spin-polarised): from 30 s (18 atoms, 144 k-points, 2 steps) to 36 s (9 atoms, 120 k-points, 11 steps) on 16 vCPUs (Intel Xeon), summing to 97 s.", "Our DFT code, r²SCAN single point with band energies, 3 runs (18 atoms, spin-polarised): from 18 s (48 k-points, bands at 13 k-points) to 70 s (128 k-points, bands at 242 k-points) on 16 vCPUs (Intel Xeon), summing to 2.2 min.", "Our DFT code, r²SCAN+SOC single point with band energies (18 atoms, 48 k-points, bands at 13 k-points): 1.9 min on 16 vCPUs (Intel Xeon).", "Together these used 3.5 vCPU-hours."]}}